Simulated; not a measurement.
{"formula": "Mg2InPN4", "space_group": "Pmn2_1", "property": "relaxed structure and formation energy", "method": {"name": "r²SCAN", "program": "dft", "known_error": "On compounds other than oxides and halides in our tests, it missed measured formation enthalpies by 0.06 eV per atom and volumes by 1.6% on average. Its competing phases and elements may have used one too. Put on one zero, their energies agreed within 0.13 meV per atom in nine of ten, but about one magnetic run in fifty ended in another state."}, "notes": ["A learned potential took the relaxation's first steps, and DFT finished it. No distortion of lower symmetry was looked for, except any that an order of spins or orbitals brings, so the crystal may be unstable against one.", "The hull is built from a list of measured and predicted phases of these elements, in the same method. Most of those were relaxed by a learned potential and then loosely by DFT, which in a few left the potential's cell as it was.", "A label such as N1 counts that element's sites, in the structure's order.", "Our list of phases has no other structure of this formula, so none was compared.", "The gap in r²SCAN is typically 20 to 30% too narrow, by our tests."], "structure": {"cell": {"a": 6.433, "b": 5.662, "c": 5.23}, "sites": [["Mg", "4b", 0.2472, 0.169, 0], ["In", "2a", 0, 0.3522, 0.4981], ["P", "2a", 0, 0.676, 0.9925], ["N", "2a", 0, 0.3938, 0.0828], ["N", "2a", 0, 0.6898, 0.6775], ["N", "4b", 0.2078, 0.8188, 0.1046]], "relaxed_in": "r²SCAN", "before_relaxation": {"source": "a calculated one from the Alexandria database", "space_group": "Pmn2_1", "cell": {"a": 6.482, "b": 5.708, "c": 5.283}, "sites": [["Mg", "4b", 0.2474, 0.1697, 0], ["In", "2a", 0, 0.3522, 0.4985], ["P", "2a", 0, 0.6762, 0.9933], ["N", "2a", 0, 0.3946, 0.0834], ["N", "2a", 0, 0.6898, 0.6795], ["N", "4b", 0.207, 0.8196, 0.1053]]}}, "values": {"formation_energy_eV_per_atom": -0.861, "energy_above_hull_meV_per_atom": 8, "cohesive_energy_eV_per_atom": 4.41, "band_gap_eV": 2.36, "gap_is_direct": true, "least_direct_gap_eV": 2.36, "density_g_per_cm3": 4.37, "volume_Å3_per_atom": 11.91, "magnetic_order": "none", "dimensions_of_bonding": 3, "is_polar": true, "nearest_neighbours_Å": {"P–N": 1.65, "Mg–N": 2.04, "In–N": 2.13}, "neighbours": {"Mg": "4 N at 2.04 to 2.09 Å [MgN₄ tetrahedron, angles 106 to 116°]", "In": "4 N (1 at 2.13 and 3 at 2.19 Å) [InN₄ tetrahedron, angles 107 to 119°]", "P": "4 N (1 at 1.65 and 3 at 1.67 Å)", "N1": "1 P at 1.67 Å, 2 Mg at 2.08 Å and 1 In at 2.19 Å", "N2": "1 P at 1.65 Å, 2 Mg at 2.04 Å and 1 In at 2.13 Å", "N3": "1 P at 1.67 Å, 2 Mg at 2.07 and 2.09 Å and 1 In at 2.19 Å"}, "shortest_distances_of_other_pairs_Å": {"Mg–In": 3.16, "Mg–Mg": 3.18}, "lowest_mixture_of_other_formulas": [{"formula": "Mg2PN3", "space_group": "Cmc2_1", "share_of_atoms": 0.75, "formation_energy_eV_per_atom": -1.125, "structure_is_from": "the Materials Project"}, {"formula": "InN", "space_group": "P6_3mc", "share_of_atoms": 0.25, "formation_energy_eV_per_atom": -0.1, "structure_is_from": "the Materials Project"}], "energy_above_that_mixture_meV_per_atom": 8}, "notes_on_the_results": {"notes": ["Through its 4 N, Mg shares corners with 4 Mg (Mg–N–Mg 100 to 106°), 4 In and 4 P. Through its 4 N, In shares corners with 8 Mg and 4 P. Through its 4 N, P shares corners with 8 Mg and 4 In.", "The formation energy is relative to hcp Mg, tetragonal In, black P (measured enthalpies usually start from red P or else from white P, which lies higher) and N₂ molecules.", "No moments survive from a start with parallel spins.", "The band gap is direct, at Γ."]}, "run_times": {"relaxation_and_ground_state": ["The learned potential PET-MAD, first guess at the structure, which DFT may not use (16 atoms): 13 s on 4 vCPUs (Intel Xeon).", "r²SCAN single point, 2 runs (16 atoms): 15 s (48 k-points, spin-polarised) and 37 s (200 k-points) on 4 vCPUs (Intel Xeon).", "r²SCAN relaxation (16 atoms, 48 k-points, 4 steps): 16 s on 4 vCPUs (Intel Xeon 6975P-C).", "r²SCAN single point with band energies, 2 runs (16 atoms, 48 k-points): 11 s (bands at 8 k-points) and 22 s (bands at 63 k-points) on 4 vCPUs (AMD EPYC).", "Together these used 7.6 vCPU-minutes."]}}